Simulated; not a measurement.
{"formula": "TiAs", "space_group": "P6_3/mmc", "property": "core-level shift in X-ray photoemission", "of": {"line": "Ti 2p", "reference": "titanium, in space group 194"}, "method": {"name": "r²SCAN without spin–orbit coupling, with a core electron lifted to the Fermi level on one atom in a supercell of 72 atoms, and the valence electrons relaxed (ΔSCF). Our own script subtracts the reference crystal's result", "program": "VASP 6.6.1", "known_error": "In our tests on 43 lines of metals it missed the measured shifts by 0.3 eV on average, and Pd's and Pt's in intermetallics were about 0.6 too high."}, "notes": ["A positive shift is a higher binding energy than the reference's. The initial-state part is from the level's depth in the ground state, and the screening part is positive where the hole is screened less well than in the reference. Satellites, vibrations and surfaces are left out.", "The level's depth is from the crystal's own cell, and the screening part from two runs of the supercell with the same settings, with the hole and without. There the hole's atom is a species of its own, and the others may have softer PAW files.", "The reference was calculated at its measured structure."], "structure": {"cell": {"a": 3.643, "c": 12.026}, "sites": [["Ti", "4f", "1/3", "2/3", 0.6175], ["As", "2a", 0, 0, 0], ["As", "2c", "1/3", "2/3", 0.25]], "relaxed_in": "r²SCAN", "starting_structure": "a calculated one from the Materials Project"}, "values": {"binding_energy_from_the_fermi_level_eV": 454.38, "binding_energy_shift_eV": 0.58, "initial_state_part_eV": 0.77, "screening_part_eV": -0.2, "counted_from": "the Fermi level", "reference_counted_from": "the Fermi level"}, "ground_state": {"method": "r²SCAN", "program": "our DFT code", "energy_above_hull_meV_per_atom": 0, "magnetic_order": "none"}, "run_times": {"this_property": ["VASP, r²SCAN ground state with its core levels, 2 runs: 37 s (2 atoms, 6,776 k-points) and 77 s (8 atoms, 784 k-points) on 16 vCPUs.", "VASP, r²SCAN ΔSCF core-level binding energy from a ground state and a core-hole run, 2 runs: 8.3 min (36 atoms, 4×4×4 k-mesh) and 27 min (72 atoms, 3×3×3 k-mesh) on 16 vCPUs (AMD EPYC).", "Together these used 9.9 vCPU-hours.", "Its runs, timed or not, include those on its reference."]}}